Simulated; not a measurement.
{"formula": "ThCu2P2", "space_group": "P-3m1", "property": "phonon spectrum", "method": {"name": "harmonic phonons by finite displacements in r²SCAN", "program": "The DFT code for the forces and phonopy 4.13 for the interpolation, with our own scripts for the force constants and sums", "known_error": "In our tests of r²SCAN on insulators without moments, the highest optical frequency at Γ, without any longitudinal shift, was typically 1.3% from the measured one (91 crystals) and the entropy at 298 K 1.2% (62), with nine in ten within about 6 and 4%, but one soft polar mode was 30% too low."}, "notes": ["The force constants are from frozen waves at 8 distinct wavevectors, on a superlattice that is at least 12 Å across.", "The LO–TO splitting is from Born charges and ε∞ found by perturbation theory with r²SCAN.", "The sums over the modes are given whether or not the crystal survives to each temperature, and leave out anharmonicity and thermal expansion.", "An instability between the calculated wavevectors could be missed, as could a weak one to a uniform strain.", "The Debye temperature is that of a Debye spectrum with the same mean frequency, and can lie far from the usual one, which rests on the sound waves.", "The dispersion's lines are in the reciprocal axes of the conventional cell, and run from Γ up to the wave that doubles the primitive cell. A point with * is interpolated, which is least sure for the lowest branches, and can make a real mode imaginary. At ζ = 0 the longitudinal modes have their shift for that direction.", "The vibrations are calculated without spin–orbit coupling, which can shift them with such heavy atoms.", "The remaining notes are on the crystal's structure and ground state.", "A real form can lie above another if it is made at high pressure or temperature. DFT can also misrank two forms, as r²SCAN puts rutile above anatase, and hcp Co above bcc."], "caution": "The crystal's structure or ground state is in some doubt; see the notes after the results.", "values": {"has_imaginary_modes": false, "highest_frequency_cm-1": 339, "optical_frequencies_at_gamma_cm-1": [85, 85, 104, 104, 129, 154, 248, 248, 269, 278, 278, 336], "frequencies_at_zone_boundary_cm-1": {"A": [21, 21, 87, 87, 105, 105, 113, 125, 130, 263, 263, 265, 265, 289, 339], "L": [80, 91, 100, 102, 104, 122, 127, 131, 148, 271, 277, 293, 305, 311, 330], "M": [82, 95, 102, 104, 114, 120, 125, 130, 144, 282, 283, 293, 296, 316, 328]}, "dispersion_cm-1": {"(ζ, 0, 0)": {"ζ = 0": [0, 0, 0, 85, 85, 104, 112, 129, 154, 248, 269, 278, 278, 284, 336], "ζ = 1/8*": [24, 36, 60, 88, 96, 105, 114, 128, 151, 254, 270, 280, 282, 290, 334], "ζ = 1/4": [52, 65, 94, 105, 106, 112, 118, 125, 142, 265, 277, 284, 289, 306, 328], "ζ = 3/8*": [74, 85, 99, 106, 116, 121, 124, 128, 138, 275, 286, 287, 294, 318, 324], "ζ = 1/2": [82, 95, 102, 104, 114, 120, 125, 130, 144, 282, 283, 293, 296, 316, 328]}, "(ζ, ζ, 0)": {"ζ = 0": [0, 0, 0, 85, 85, 104, 112, 129, 154, 248, 269, 278, 278, 284, 336], "ζ = 1/6*": [56, 76, 100, 108, 114, 115, 118, 125, 138, 270, 283, 285, 293, 307, 326], "ζ = 1/4": [78, 96, 111, 112, 113, 121, 123, 131, 135, 279, 287, 294, 304, 317, 326], "ζ = 1/3*": [87, 105, 105, 116, 116, 122, 122, 134, 134, 284, 284, 297, 313, 313, 332], "ζ = 1/2": [82, 95, 102, 104, 114, 120, 125, 130, 144, 282, 283, 293, 296, 316, 328]}, "(0, 0, ζ)": {"ζ = 0": [0, 0, 0, 85, 85, 104, 104, 129, 157, 248, 248, 278, 278, 297, 336], "ζ = 1/8*": [8, 8, 35, 85, 85, 104, 104, 129, 155, 249, 249, 277, 277, 296, 336], "ζ = 1/4*": [15, 15, 67, 86, 86, 104, 104, 129, 149, 253, 253, 274, 274, 293, 337], "ζ = 3/8*": [20, 20, 87, 87, 95, 105, 105, 129, 138, 258, 258, 270, 270, 290, 338], "ζ = 1/2": [21, 21, 87, 87, 105, 105, 113, 125, 130, 263, 263, 265, 265, 289, 339]}}, "density_of_states": {"bin_width_cm-1": 20, "percent_of_modes": [0, 1, 2, 5, 12, 19, 19, 3, 0, 0, 0, 0, 1, 9, 16, 7, 7]}, "mean_frequency_cm-1": 183, "mean_frequency_by_element_cm-1": {"Th": 104, "Cu": 121, "P": 283}, "debye_temperature_of_the_mean_frequency_K": 350, "widest_gap_cm-1": 91, "branch_groups": [{"branches": 9, "range_cm-1": [0, 157], "kinetic_energy_percent": {"Cu": 64, "Th": 32}}, {"branches": 6, "range_cm-1": [248, 339], "kinetic_energy_percent": {"P": 94}}], "zero_point_energy_meV_per_atom": 34.0, "vibrational_free_energy_meV_per_atom": {"50 K": 33, "100 K": 30, "200 K": 11, "298 K": -18, "600 K": -149, "1000 K": -382}, "vibrational_entropy_J_per_K_mol_atoms": {"50 K": 3.5, "100 K": 11.1, "200 K": 23.8, "298 K": 32.7, "600 K": 49.4, "1000 K": 62.0}, "isochoric_heat_capacity_J_per_K_mol_atoms": {"50 K": 7.4, "100 K": 14.9, "200 K": 21.1, "298 K": 23.1, "600 K": 24.4, "1000 K": 24.8}, "isochoric_specific_heat_at_298_K_J_per_g_K": 0.274, "mean_on_site_force_constant_N_per_m": {"Th": 177, "Cu": 61, "P": 151}, "rms_displacement_along_one_axis_at_298_K_Å": {"Th": 0.069, "Cu": 0.102, "P": 0.076}, "rms_displacement_along_one_axis_at_0_K_Å": {"Th": 0.028, "Cu": 0.049, "P": 0.046}, "rms_displacement_by_axis_at_298_K_Å": {"Th": {"c": 0.073, "perpendicular to c": 0.068}, "Cu": {"c": 0.096, "perpendicular to c": 0.105}, "P": {"c": 0.074, "perpendicular to c": 0.078}}}, "structure": {"cell": {"a": 4.008, "c": 6.491}, "sites": [["Th", "1a", 0, 0, 0], ["Cu", "2d", "1/3", "2/3", 0.3642], ["P", "2d", "1/3", "2/3", 0.7312]], "relaxed_in": "r²SCAN", "starting_structure": "a measured one from the Crystallography Open Database"}, "ground_state": {"method": "r²SCAN", "program": "dft", "energy_above_hull_meV_per_atom": 27, "magnetic_order": "none"}, "notes_on_the_results": {"notes": ["The optical frequencies at Γ are without the shift of the longitudinal modes, which takes none above the highest.", "The zone's boundary is listed only where a wave doubles the cell. The softest mode there has 51% of its kinetic energy on Th, 34% on Cu and 15% on P, and moves the atoms mostly perpendicular to c.", "The remaining notes are on the crystal's structure and ground state.", "The crystal lies 27 meV per atom above another structure of this formula, one from Alexandria in space group Pnma.", "In r²SCAN, a gap as narrow as this crystal's is often half the real one, or less."]}, "run_times": {"this_property": ["r²SCAN single point, 41 runs: from 14 s (5 atoms, 864 k-points) to 75 s (20 atoms, 216 k-points) on 16 vCPUs, summing to 27 min.", "r²SCAN DFPT permittivity and Born charges with their ground state (5 atoms, 450 k-points, further k-points of its own for the field's response): 28 s on 16 vCPUs (AMD EPYC).", "phonopy, phonon spectrum and thermal properties from given force constants (5 atoms): 2 s on 4 vCPUs (AMD EPYC).", "phonopy, phonon density of states from given force constants (5 atoms): 2 s on 4 vCPUs (AMD EPYC).", "phonopy, phonon dispersion from given force constants (5 atoms): 3 s on 4 vCPUs (AMD EPYC).", "Together these used 7.4 vCPU-hours."]}}